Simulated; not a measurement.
{"material": "Ca(111) on C(111) (diamond structure)", "family": "metal films on covalent crystals", "design": {"metal": "Ca(111)", "substrate": "diamond(111)"}, "interface": "Ca(111) on C(111) (diamond structure)", "metal_structure": "fcc", "model": "A clean film on a clean face, at 0 K. It is strained to a common cell with at least six of its atoms to a layer, and never to a smaller one or a multiple of that, even where the two lattices match, so it usually meets the face at many different sites. The work of adhesion is the work to part them, or twice the metal's surface energy if that is less. The contact angle follows from it by the Young–Dupré equation.", "method": "r²SCAN+rVV10 with PAW at 450 eV, in the DFT code. The learned potential PET-MAD searched for the face's reconstruction and the film's placing, and DFT relaxed the lowest that it found, with the ceramic's lower half held and the film's outer layers rigid. There is no dipole correction. The ceramic's surface energy is for a slab 32 Å thick, with four times the layers of the one under the film and all its atoms free, by r²SCAN+rVV10, with its own PAW datasets and a smooth cutoff centred on 450 eV, with a dipole correction and 0.05 eV of smearing. A slab half as thick gives the same within 1%. Each material's crystal, the ceramic's surface energy, the metal's and an insulator's band edges were calculated once beforehand, and aren't among this design's timed runs. The crystals and edges are from the DFT code, and a surface energy whose method isn't given above is from the DFT code.", "check_against_measurements": {"summary": "This method failed its check. The work of adhesion was compared with published wetting, mostly read at second hand. Nearly all is of liquid drops, whose works were divided by 0.78, the median ratio of the liquids' measured tensions to the calculated surface energies. On 27 pairs, changes were 0.65 J/m² off, where 0.45 was allowed and predicting none gives 0.61, and the values were 0.7 J/m² too high on average, perhaps because the measured faces were oxidised. Changes of metal on one crystal were 0.44 off, against 0.70, and changes of crystal 0.92, against 0.36. The angle was not scored, and the height and the barrier are unchecked. Only six of the listed crystals were compared, and no film of Sb, Bi or a compound.", "properties": {}}, "caution": "Some of these results are doubtful; see the notes after them.", "work_of_adhesion_J_per_m2": 1.12, "work_to_part_J_per_m2": 1.64, "work_to_part_before_sides_relax_J_per_m2": 1.82, "work_to_part_by_PET_MAD_J_per_m2": 1.4, "given_back_as_sides_relax_J_per_m2": {"film": 0.03, "ceramic": 0.14}, "contact_angle_degrees": 0, "metal_surface_energy_J_per_m2": 0.56, "ceramic_surface_energy_mean_of_both_faces_J_per_m2": 4.15, "first_layer_above_highest_ceramic_atom_angstrom": 2.13, "first_layer_to_nearest_ceramic_atom": {"Ca–C": {"least_angstrom": 2.43, "mean_angstrom": 2.53, "film_atoms": 6, "film_atoms_near_the_least": 6, "near_means_within_angstrom": 0.35}}, "in_the_top_angstrom_of_a_cell_of_the_bare_face": "4 C", "area_angstrom2": 76.7, "film_principal_strains": [-0.0204, -0.0204], "angle_as_laid_between_film_shortest_in_plane_bond_and_face_shortest_repeat_degrees": 10.9, "k_mesh": [4, 2, 1], "electron_barrier_with_HSE06_edges_eV": 3.59, "ceramic_HSE06_gap_on_its_mesh_eV": 5.34, "barrier_range_over_the_middle_atoms_eV": 0.43, "barrier_definition": "The bulk's HSE06 conduction edge, lined up on the electrostatic potential at the slab's middle atoms, less the slab's r²SCAN+rVV10 Fermi level. The range is the span of those atoms' line-ups. That span is between single sites of a thin, relaxed slab, and isn't the mean's error. In 173 test designs the innermost atoms alone moved the mean by at most about 0.25 eV.", "bulk_HSE06_and_r2SCAN_edges_seconds_on_16_CPUs": 7, "structure_relaxed_by_PET_MAD": {"cell_angstrom": [[6.29, 2.179, 0.0], [-3.774, 10.894, 0.0], [0.0, 0.0, 30.097]], "elements": ["C", "C", "C", "C", "C", "C", "C", "C", "C", "C", "C", "C", "C", "C", "C", "C", "C", "C", "C", "C", "C", "C", "C", "C", "C", "C", "C", "C", "C", "C", "C", "C", "C", "C", "C", "C", "C", "C", "C", "C", "C", "C", "C", "C", "C", "C", "C", "C", "C", "C", "C", "C", "C", "C", "C", "C", "C", "C", "C", "C", "C", "C", "C", "C", "C", "C", "C", "C", "C", "C", "C", "C", "C", "C", "C", "C", "C", "C", "C", "C", "C", "C", "C", "C", "C", "C", "C", "C", "C", "C", "C", "C", "C", "C", "C", "C", "C", "C", "C", "C", "C", "C", "C", "C", "C", "C", "C", "C", "C", "C", "C", "C", "Ca", "Ca", "Ca", "Ca", "Ca", "Ca", "Ca", "Ca", "Ca", "Ca", "Ca", "Ca", "Ca", "Ca", "Ca", "Ca", "Ca", "Ca", "Ca", "Ca", "Ca", "Ca", "Ca", "Ca"], "positions_angstrom": [[1.83, 7.659, 5.502], [3.088, 9.838, 5.502], [-1.944, 9.838, 5.502], [3.088, 1.123, 5.502], [4.346, 3.302, 5.502], [-0.686, 3.302, 5.502], [0.572, 5.48, 5.502], [-1.848, 5.425, 6.195], [-0.59, 7.604, 6.195], [0.668, 9.783, 6.195], [1.926, 11.962, 6.195], [0.668, 1.068, 6.195], [1.926, 3.247, 6.195], [3.184, 5.425, 6.195], [0.605, 6.915, 5.5], [1.863, 9.094, 5.5], [3.121, 11.272, 5.5], [-1.911, 11.272, 5.5], [3.121, 2.557, 5.5], [4.379, 4.736, 5.5], [-0.653, 4.736, 5.5], [3.016, 6.975, 6.2], [-2.016, 6.975, 6.2], [-0.758, 9.154, 6.2], [0.5, 11.333, 6.2], [5.532, 2.618, 6.2], [0.5, 2.618, 6.2], [1.758, 4.796, 6.2], [-0.063, 7.299, 7.734], [1.195, 9.478, 7.734], [2.453, 11.657, 7.734], [1.195, 0.762, 7.734], [2.453, 2.941, 7.734], [3.711, 5.12, 7.734], [-1.32, 5.12, 7.734], [2.553, 7.242, 7.754], [-2.479, 7.242, 7.754], [-1.221, 9.421, 7.754], [0.037, 11.6, 7.754], [5.069, 2.884, 7.754], [0.037, 2.884, 7.754], [1.295, 5.063, 7.754], [-1.258, 6.537, 8.259], [-0.0, 8.715, 8.259], [1.258, 10.894, 8.259], [0.0, 0.0, 8.259], [1.258, 2.179, 8.259], [2.516, 4.358, 8.259], [3.774, 6.537, 8.259], [1.258, 6.537, 8.259], [2.516, 8.715, 8.259], [-2.516, 8.715, 8.259], [-1.258, 10.894, 8.259], [3.774, 2.179, 8.259], [5.032, 4.358, 8.259], [-0.0, 4.358, 8.259], [-1.262, 6.539, 9.914], [-0.004, 8.72, 9.912], [1.255, 10.896, 9.911], [-0.004, 0.003, 9.911], [1.254, 2.18, 9.914], [2.513, 4.359, 9.915], [3.771, 6.539, 9.917], [1.249, 6.541, 9.746], [2.51, 8.72, 9.743], [-2.525, 8.722, 9.74], [-1.266, 10.901, 9.742], [3.765, 2.183, 9.741], [5.022, 4.364, 9.741], [-0.01, 4.363, 9.746], [1.309, 7.962, 10.316], [2.57, 10.138, 10.31], [-2.464, 10.14, 10.311], [2.568, 1.423, 10.313], [3.826, 3.6, 10.309], [-1.21, 3.604, 10.321], [0.048, 5.78, 10.318], [3.725, 8.018, 10.345], [-1.309, 8.021, 10.332], [-0.051, 10.199, 10.338], [1.207, 12.376, 10.336], [-0.054, 1.483, 10.334], [1.207, 3.659, 10.342], [2.467, 5.84, 10.344], [0.646, 8.35, 12.662], [1.908, 10.523, 12.605], [-3.128, 10.522, 12.62], [1.9, 1.796, 12.633], [3.148, 3.982, 12.606], [4.423, 6.152, 12.717], [-0.602, 6.176, 12.684], [3.244, 8.301, 11.849], [-1.793, 8.302, 11.844], [-0.534, 10.48, 11.855], [4.495, 1.762, 11.856], [-0.539, 1.761, 11.851], [0.718, 3.937, 11.855], [1.979, 6.116, 11.852], [-0.608, 7.624, 12.588], [0.639, 9.811, 12.628], [1.901, 11.978, 12.611], [0.641, 1.081, 12.586], [1.889, 3.258, 12.657], [3.137, 5.433, 12.68], [-1.898, 5.46, 12.718], [1.817, 7.672, 11.84], [3.075, 9.849, 11.84], [-1.956, 9.848, 11.848], [3.074, 1.13, 11.852], [4.328, 3.308, 11.841], [-0.71, 3.309, 11.849], [0.554, 5.489, 11.846], [9.835, 5.954, 15.015], [7.412, 2.945, 15.052], [8.744, 9.488, 14.509], [6.158, 6.575, 14.58], [7.46, 13.126, 15.016], [4.996, 10.143, 14.904], [5.715, 4.42, 18.175], [9.51, 3.69, 18.22], [4.436, 8.015, 18.105], [8.19, 7.324, 18.135], [3.232, 11.662, 18.216], [6.983, 10.932, 18.166], [7.8, 5.123, 21.393], [5.284, 2.218, 21.393], [6.542, 8.754, 21.393], [4.026, 5.849, 21.393], [5.284, 12.386, 21.393], [2.768, 9.48, 21.393], [9.897, 5.849, 24.597], [7.381, 2.944, 24.597], [8.639, 9.48, 24.597], [6.123, 6.575, 24.597], [7.381, 13.112, 24.597], [4.865, 10.207, 24.597]]}, "structure_relaxed_by_DFT": {"cell_angstrom": [[6.29, 2.179, 0.0], [-3.774, 10.894, 0.0], [0.0, 0.0, 30.097]], "elements": ["C", "C", "C", "C", "C", "C", "C", "C", "C", "C", "C", "C", "C", "C", "C", "C", "C", "C", "C", "C", "C", "C", "C", "C", "C", "C", "C", "C", "C", "C", "C", "C", "C", "C", "C", "C", "C", "C", "C", "C", "C", "C", "C", "C", "C", "C", "C", "C", "C", "C", "C", "C", "C", "C", "C", "C", "C", "C", "C", "C", "C", "C", "C", "C", "C", "C", "C", "C", "C", "C", "C", "C", "C", "C", "C", "C", "C", "C", "C", "C", "C", "C", "C", "C", "C", "C", "C", "C", "C", "C", "C", "C", "C", "C", "C", "C", "C", "C", "C", "C", "C", "C", "C", "C", "C", "C", "C", "C", "C", "C", "C", "C", "Ca", "Ca", "Ca", "Ca", "Ca", "Ca", "Ca", "Ca", "Ca", "Ca", "Ca", "Ca", "Ca", "Ca", "Ca", "Ca", "Ca", "Ca", "Ca", "Ca", "Ca", "Ca", "Ca", "Ca"], "positions_angstrom": [[1.83, 7.659, 5.502], [3.088, 9.838, 5.502], [-1.944, 9.838, 5.502], [3.088, 1.123, 5.502], [4.346, 3.302, 5.502], [-0.686, 3.302, 5.502], [0.572, 5.48, 5.502], [-1.848, 5.425, 6.195], [-0.59, 7.604, 6.195], [0.668, 9.783, 6.195], [1.926, 11.962, 6.195], [0.668, 1.068, 6.195], [1.926, 3.247, 6.195], [3.184, 5.425, 6.195], [0.605, 6.915, 5.5], [1.863, 9.094, 5.5], [3.121, 11.272, 5.5], [-1.911, 11.272, 5.5], [3.121, 2.557, 5.5], [4.379, 4.736, 5.5], [-0.653, 4.736, 5.5], [3.016, 6.975, 6.2], [-2.016, 6.975, 6.2], [-0.758, 9.154, 6.2], [0.5, 11.333, 6.2], [5.532, 2.618, 6.2], [0.5, 2.618, 6.2], [1.758, 4.796, 6.2], [-0.063, 7.299, 7.734], [1.195, 9.478, 7.734], [2.453, 11.657, 7.734], [1.195, 0.762, 7.734], [2.453, 2.941, 7.734], [3.711, 5.12, 7.734], [-1.32, 5.12, 7.734], [2.553, 7.242, 7.754], [-2.479, 7.242, 7.754], [-1.221, 9.421, 7.754], [0.037, 11.6, 7.754], [5.069, 2.884, 7.754], [0.037, 2.884, 7.754], [1.295, 5.063, 7.754], [-1.258, 6.537, 8.259], [0.0, 8.715, 8.259], [1.258, 10.894, 8.259], [0.0, 0.0, 8.259], [1.258, 2.179, 8.259], [2.516, 4.358, 8.259], [3.774, 6.537, 8.259], [1.258, 6.537, 8.259], [2.516, 8.715, 8.259], [-2.516, 8.715, 8.259], [-1.258, 10.894, 8.259], [3.774, 2.179, 8.259], [5.032, 4.358, 8.259], [0.0, 4.358, 8.259], [-1.258, 6.537, 9.908], [0.0, 8.717, 9.907], [1.258, 10.895, 9.907], [-0.003, 0.001, 9.908], [1.255, 2.179, 9.908], [2.513, 4.358, 9.909], [3.773, 6.537, 9.909], [1.252, 6.54, 9.74], [2.513, 8.718, 9.738], [-2.521, 8.72, 9.738], [-1.264, 10.898, 9.74], [3.767, 2.182, 9.739], [5.023, 4.363, 9.738], [-0.009, 4.361, 9.74], [1.315, 7.959, 10.314], [2.576, 10.135, 10.312], [-2.461, 10.137, 10.316], [2.57, 1.421, 10.316], [3.827, 3.599, 10.311], [-1.208, 3.602, 10.317], [0.053, 5.777, 10.316], [3.729, 8.016, 10.344], [-1.304, 8.018, 10.338], [-0.048, 10.196, 10.341], [1.208, 12.375, 10.341], [-0.055, 1.483, 10.339], [1.206, 3.658, 10.343], [2.468, 5.839, 10.342], [0.649, 8.351, 12.635], [1.902, 10.526, 12.585], [-3.129, 10.524, 12.61], [1.902, 1.793, 12.617], [3.137, 3.982, 12.583], [4.42, 6.155, 12.688], [-0.592, 6.171, 12.667], [3.266, 8.292, 11.844], [-1.777, 8.293, 11.845], [-0.521, 10.471, 11.848], [4.508, 1.754, 11.85], [-0.528, 1.754, 11.846], [0.73, 3.928, 11.848], [1.994, 6.106, 11.842], [-0.584, 7.613, 12.588], [0.656, 9.805, 12.617], [1.911, 11.97, 12.616], [0.654, 1.071, 12.588], [1.903, 3.246, 12.644], [3.139, 5.429, 12.675], [-1.875, 5.447, 12.696], [1.822, 7.669, 11.836], [3.083, 9.844, 11.837], [-1.951, 9.845, 11.844], [3.079, 1.127, 11.842], [4.331, 3.305, 11.84], [-0.713, 3.307, 11.84], [0.559, 5.489, 11.836], [9.858, 5.949, 14.96], [7.459, 2.945, 15.047], [8.806, 9.457, 14.495], [6.187, 6.554, 14.546], [7.504, 13.13, 15.015], [5.102, 10.101, 14.918], [5.727, 4.42, 18.023], [9.56, 3.705, 18.1], [4.413, 7.983, 17.963], [8.157, 7.323, 17.946], [3.291, 11.645, 18.103], [7.011, 10.918, 18.056], [7.82, 5.129, 21.234], [5.305, 2.224, 21.234], [6.562, 8.761, 21.234], [4.047, 5.856, 21.234], [5.304, 12.392, 21.234], [2.789, 9.487, 21.234], [9.917, 5.856, 24.438], [7.401, 2.95, 24.438], [8.659, 9.487, 24.438], [6.143, 6.582, 24.438], [7.401, 13.118, 24.438], [4.885, 10.213, 24.438]]}, "work_of_adhesion_is_capped": "The calculated work to part is larger than the metal's own work of cohesion, so the work of adhesion is the latter. The work to part is the interface's, and a margin of under about 0.1 J/m² doesn't settle which would break first.", "notes_on_the_results": {"warnings": ["The film lies on a thinner slab than the surface energy is for, and wasn't tried on a thicker one."]}, "run_times": ["search of a film's placings with PET-MAD (136 atoms): 89 s on 16 vCPUs (AMD EPYC).", "r²SCAN+rVV10 relaxation of a slab, 5 runs (24 to 136 atoms): 21 to 211 s each on 16 vCPUs (AMD EPYC).", "r²SCAN+rVV10 levels of a slab (136 atoms): 57 s on 16 vCPUs (Intel Xeon)."]}